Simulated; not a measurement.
{"formula": "CuNi2AsO6", "space_group": "R3", "property": "piezoelectric response", "method": {"name": "r²SCAN+U (U = 2.4 eV on Ni), from the Berry phases and stresses of strained cells, the Born charges and the vibrations at Γ, at 0 K, with those charges from Berry phases, and with the electronic permittivity in HSE06, in its magnetic order", "program": "dft", "known_error": "In our tests of r²SCAN on three crystals like wurtzite, d₃₃ was 2 to 20% from the measured one, and a soft crystal's coefficients, or those whose electrons' and atoms' parts largely cancel, can be much further off; none of those tests was on a magnet."}, "notes": ["Perturbation theory here doesn't take r²SCAN with spin, so the electronic permittivity, on which k² and g rest in part, is HSE06's. In our tests HSE06's electronic permittivity was 5% below the measured one in MnO, and 7 to 25% below PBEsol+U's in four oxides.", "The coefficients are the independent ones of one domain, in Voigt's notation, with x along a and y in the plane of a and b. e is for a held strain, and d for a free crystal. Both change sign in the inverted crystal.", "The remaining notes are on the crystal's structure and ground state.", "r²SCAN binds monovalent Cu in oxides too weakly against divalent Cu and the metal, by about 0.1 eV for each Cu atom in our test against measurement. So it makes Cu₂O unstable against CuO and Cu, though the real one is stable.", "r²SCAN+U can choose the wrong magnetic order, or give one to a crystal that really has none."], "caution": "Some of these results are doubtful; see the notes after them.", "values": {"largest_longitudinal_e_C_per_m2": 1.59, "largest_longitudinal_d_pC_per_N": 8.2, "largest_shear_d_pC_per_N": 16.0, "size_of_hydrostatic_d_pC_per_N": 3.8, "largest_longitudinal_g_mV_m_per_N": 45.4, "largest_thickness_coupling_k2_percent": 4.7, "largest_shear_thickness_coupling_k2_percent": 10.5, "largest_clamped_film_e31f_C_per_m2": 1.38, "largest_harvesting_figure_GPa": 11.0, "e_C_per_m2": {"e11": -0.6, "e14": 0.34, "e15": -1.06, "e22": -0.31, "e31": -0.29, "e33": -1.38}, "d_pC_per_N": {"d11": -3.4, "d14": 5.2, "d15": -13.4, "d22": -2.5, "d31": 0.7, "d33": -5.3}, "elastic_constants_GPa": {"C11": 344, "C12": 151, "C13": 125, "C33": 296, "C44": 83.5, "C14": 12.5, "C15": 0.6}}, "structure": {"cell": {"a": 4.969, "c": 13.418}, "sites": [["Cu", "3a", 0, 0, 0], ["Ni", "3a", 0, 0, 0.2027], ["Ni", "3a", 0, 0, 0.7102], ["As", "3a", 0, 0, 0.5066], ["O", "9b", 0.0107, 0.7124, 0.5994], ["O", "9b", 0.0356, 0.3349, 0.1075]], "relaxed_in": "r²SCAN+U (U = 2.4 eV on Ni)", "starting_structure": "a calculated one from the Alexandria database"}, "ground_state": {"method": "r²SCAN+U", "program": "dft", "energy_above_hull_meV_per_atom": 72, "magnetic_order": "antiferromagnetic"}, "notes_on_the_results": {"notes": ["Those differ slightly, which adds to the error of any difference between the runs, and can by itself fail a check.", "The longitudinal e is largest in size along (x, y, z) = (−0.26, 0.69, 0.67), at −1.59 C/m². Of that, −0.39 comes from the electrons with the atoms held, and −1.20 from the atoms' shifts.", "A plate's most nearly longitudinal thickness vibration has a coupling k² of up to 4.7%, with the plate's normal along (x, y, z) = (−0.50, −0.50, 0.71). Along it, the static permittivity with the cell held is 18.7, and the stiffness against stretching is 297 GPa. A shear thickness vibration's k² is up to 10.5%, with the normal along (x, y, z) = (0.28, 0.96, 0.00). Its motion is along (x, y, z) = (−0.39, 0.15, 0.91), with an e of 1.22 C/m² in size and a stiffness at zero field of 78.6 GPa. The static permittivity along that normal is 18.1.", "In a film that its substrate holds in the plane, the transverse coefficient e₃₁,f, which is the charge on its faces for a stretch in the plane, is up to 1.38 C/m² in size, with the film's normal along (x, y, z) = (−0.66, −0.66, 0.34). With that normal, e₃₁,f is +1.38 C/m² for a stretch along (x, y, z) = (0.74, −0.51, 0.45), against +0.54 for one across that. Of the +1.38, +0.59 comes from the electrons with the atoms held, and +0.79 from the atoms' shifts. The harvesting figure e₃₁,f²/ε is up to 11.0 GPa, with the normal along (x, y, z) = (−0.66, −0.66, 0.35), where the film's relative permittivity is 19.6.", "In size, the largest longitudinal d is 8.2 pC/N, along (x, y, z) = (−0.26, 0.79, 0.55). The largest voltage coefficient g of a plate with electrodes on its faces, which is d over the free crystal's permittivity, both along its normal, is 45.4 mV m/N, along (x, y, z) = (−0.26, 0.79, 0.56). The largest shear coefficient of any cut is 16.0 pC/N in size, with the field along (x, y, z) = (0.93, 0.35, 0.08), and the shear in a plane that contains the field. The hydrostatic coefficient, which is the polarisation that an equal pressure on all sides gives, is 3.8 pC/N in size. For a field along the polar axis, in whichever sense gives the larger result, the least of the three principal strain coefficients is −0.7 pC/N. That is no further from zero than its error of 0.8 pC/N, so its sign isn't settled.", "A comparison in PBEsol, with a U of 7 eV on Cu and 6.2 eV on Ni, on the crystal relaxed again, gave no result. In PBEsol+U the least direct gap is only 0.25 eV, under our limit of 0.3 eV, below which the response to a field may not be converged. That relaxation, and any run in PBEsol with phonons or Berry phases, count in this record's times, but not in its values.", "The remaining notes are on the crystal's structure and ground state.", "The crystal's relaxation began in space group P1 with 10 atoms in the primitive cell, and ended within 0.03 Å of the higher symmetry of space group R3.", "The crystal has moments on Cu, which has no U, and in our tests on such compounds the gap in r²SCAN+U was typically a third of HSE06's."]}, "run_times": {"this_property": ["r²SCAN+U finite-difference Γ-point phonons with their ground state (20 atoms, 242 k-points, spin-polarised): 26 min on 16 vCPUs (Intel Xeon).", "r²SCAN+U single point with Berry-phase polarisation, 26 runs (20 atoms, spin-polarised): from 16 s to 4.9 min (both of those: 8×8×8 k-mesh) on 16 vCPUs, summing to 67 min.", "HSE06 single point (20 atoms, 49 k-points, spin-polarised): 4.4 min on 16 vCPUs (Intel Xeon).", "HSE06 DFPT permittivity and Born charges with their ground state (20 atoms, 49 k-points, further k-points of its own for the field's response, spin-polarised): 9.8 min on 32 vCPUs (Intel Xeon).", "PBEsol+U single point, 10 runs (20 atoms, spin-polarised): from 14 s to 2.5 min (both of those: 50 k-points) on 4 vCPUs (Intel Xeon), summing to 9.2 min.", "PBEsol+U search for the lowest filling of the orbitals, 2 runs (20 atoms, 16 k-points, spin-polarised, light settings): 10 to 93 s each on 4 vCPUs (Intel Xeon).", "PBEsol+U relaxation (20 atoms, 108 k-points, spin-polarised, 6 steps): 89 s on 16 vCPUs (Intel Xeon).", "PBEsol+U single point, 2 runs (20 atoms, spin-polarised): 15 s (242 k-points) and 40 s (256 k-points) on 16 vCPUs.", "PBEsol+U single point, 2 runs (20 atoms, 32 k-points, spin-polarised, light settings): 14 to 16 s each on 4 vCPUs (Intel Xeon).", "PBEsol+U single point with band energies, 3 runs (20 atoms, 242 k-points, spin-polarised): from 36 s to 72 s (both of those: bands at 57 k-points) on 16 vCPUs, summing to 2.5 min.", "Together these used 33 vCPU-hours."]}}